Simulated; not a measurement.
{"series": "The resistance of grain boundaries in MoP (WC type): twins by 180° on planes through [0001]", "what_changes": "twice the plane's angle to (11-20). A member keeps its usual name, which may be another description of the same boundary.", "about": "These values are gathered from the members' own records, and the series may have further members that aren't given here. A pair of members is compared in the methods that have both. The methods disagree on it if two put it in opposite orders, each by more than any stated margin, and it's otherwise too close to tell if one is within that margin. Signs are counted likewise. A percentage is null where the mean size is within the margin. Agreement between methods doesn't show that they're right.", "quantities": [{"quantity": "the specific resistance at 300 K, in fΩ m²", "methods_and_checks": ["Landauer transmission from plane-wave DFT, in r²SCAN, PBEsol and LAK (the meta-GGA of Lebeda, Aschebrock and Kümmel), across one flat, ordered boundary that r²SCAN relaxed from potentials' proposals. The resistance leaves out the perfect crystals' ballistic one. We found no usable measurement of the resistance of a boundary or fault in such a compound. On elemental metals' clean boundaries this method missed its lab check, as in earlier studies, since real polycrystals resisted up to several times as much."], "members": [{"member": "Σ19 (32-50) twin boundary, at 13.2°", "r²SCAN": 2.68, "PBEsol": 2.48, "LAK": 2.88}, {"member": "Σ7 (21-30) twin boundary, at 21.8°", "r²SCAN": 2.64, "PBEsol": 2.52, "LAK": 2.79}, {"member": "Σ13 (31-40) twin boundary, at 32.2°", "note": "In the transmission's longer slab r²SCAN leaves a force of 0.13 eV/Å on a relaxed atom.", "r²SCAN": 3.65, "PBEsol": 3.42, "LAK": 3.91}, {"member": "Σ7 (41-50) twin boundary, at 38.2°", "note": "In the transmission's longer slab r²SCAN leaves a force of 0.12 eV/Å on a relaxed atom.", "r²SCAN": 3.31, "PBEsol": 3.15, "LAK": 3.47}], "agreement": {"margin": 0.02, "all methods": {"on_each_member's_sign": {"agree": 4, "disagree": 0}, "on_each_pair's_order": {"agree": 5, "disagree": 1}}, "PBEsol against r²SCAN": {"on_each_member's_sign": {"agree": 4, "disagree": 0}, "on_each_pair's_order": {"agree": 5, "disagree": 1}, "mean_difference": -0.178, "mean_absolute_difference_as_percent_of_the_mean_size": 5.8, "mean_absolute_difference_in_changes_between_members_as_percent_of_their_mean_size": 10.1}, "LAK against r²SCAN": {"on_each_member's_sign": {"agree": 4, "disagree": 0}, "on_each_pair's_order": {"agree": 6, "disagree": 0}, "mean_difference": 0.193, "mean_absolute_difference_as_percent_of_the_mean_size": 6.3, "mean_absolute_difference_in_changes_between_members_as_percent_of_their_mean_size": 10.1}}}]}